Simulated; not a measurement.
{"formula": "Ba2GaWO6", "space_group": "R-3m", "property": "orbital make-up of the electronic states", "method": {"name": "r²SCAN+U (U = 3 eV on W), with Löwdin's projections of the states", "program": "our DFT code", "known_error": "In our tests on eleven compounds of Cr to Ni, VASP's U, which acts on other orbitals than our DFT code's, gave the d states 1 to 9 points more of the valence edge, in one made the lowest empty state another band's, and moved the d states' centre up by up to 0.4 eV and the anion's p down by up to 0.6 in the five where those were compared, while another choice of orbitals often changes a share by 10 to 60% of itself."}, "notes": ["Our DFT code projects the states on free atoms' orbitals, made orthogonal by Löwdin's method, and our own script averages over energy, so counts and shares are approximate.", "A shell's centre is the mean energy of the middle 80% of its filled states, over all its element's atoms, and its marks are the means around their 10% and 90% points. Its count includes its share of the bonds, so a formally empty shell has one too.", "What a shell has below the lowest energy that is counted, as in the 2s bands of N, O and F, is left out, so its count can be short.", "Energies are from the valence-band top, and states are counted down to −12 eV, or −17 for Ba 5p and Ga 4s. A shell may have gaps between its marks, so its centre is a mean and needn't be a level. Weight in a distant band can pull a mark far out, and the centre too.", "The U lowers the filled states of the shell that it acts on and raises the empty ones, so these figures depend on its size.", "The shares of the highest filled and the lowest empty state are means over any states that are degenerate with them. Those within 0.3 eV can differ, since a flatter band nearby can outweigh that state.", "The rest of the states lies in shells that aren't named, such as most elements' outer s, or in no orbital, as between the atoms. Most metals' empty p shells aren't projected on, so their neighbours' counts and shares take in part of that weight.", "The empty d shell of Ba is projected on for the shares, and not for the counts.", "The d shell of Ba is wide enough to take in part of the neighbours' states, so its weight in the filled states can be too high.", "These states are calculated without spin–orbit coupling, which would split Ba 5p and W 5d.", "The remaining notes are on the crystal's structure and ground state.", "The gap in r²SCAN+U may be too narrow, but a U on Mo or W can also open a gap in a crystal that is really a metal.", "The magnetic orders were compared without spin–orbit coupling, which is strong on W, and can change which is lowest.", "r²SCAN+U can choose the wrong magnetic order, or give one to a crystal that really has none.", "A U can give moments to a compound with one d electron that really has none, as it does the metal SrVO₃, and VO₂, whose ions really pair."], "caution": "The crystal's structure or ground state is in some doubt; see the notes after the results.", "structure": {"cell": {"a": 5.806, "c": 28.214}, "sites": [["Ba", "6c", 0, 0, 0.1278], ["Ba", "6c", 0, 0, 0.2832], ["Ga", "6c", 0, 0, 0.405], ["W", "3a", 0, 0, 0], ["W", "3b", 0, 0, 0.5], ["O", "18h", 0.1534, 0.8466, 0.4565], ["O", "18h", 0.1647, 0.8353, 0.0388]], "relaxed_in": "r²SCAN+U (U = 3 eV on W)", "starting_structure": "a calculated one from the Alexandria database"}, "values": {"filled_shells": {"Ba 5p": {"electrons_per_atom": 5.9, "centre_eV": -12.8, "lower_mark_eV": -13.1, "upper_mark_eV": -11.6}, "Ga 4s": {"electrons_per_atom": 0.5, "centre_eV": -8.31, "lower_mark_eV": -9.1, "upper_mark_eV": -4.4}, "Ga 4p": {"electrons_per_atom": 0.7, "centre_eV": -5.99, "lower_mark_eV": -7.2, "upper_mark_eV": -3.8}, "W 5d": {"electrons_per_atom": 3.2, "centre_eV": -5.45, "lower_mark_eV": -7.6, "upper_mark_eV": -0.6}, "O 2p": {"electrons_per_atom": 5.0, "centre_eV": -4.32, "lower_mark_eV": -6.7, "upper_mark_eV": -2.8}}, "shares_within_0.3_eV_of_the_valence_band_top_percent": {"W 5d": 54, "O 2p": 35, "Ga 4s": 4, "Ba 5d": 4, "Ga 4p": 1, "the rest": 3}, "shares_within_0.3_eV_of_the_conduction_band_bottom_percent": {"W 5d": 66, "O 2p": 24, "Ba 5d": 5, "Ga 4p": 2, "the rest": 4}, "shares_of_the_highest_filled_state_percent": {"W 5d": 55, "O 2p": 35, "Ga 4s": 4, "Ba 5d": 3, "Ga 4p": 1, "the rest": 3}, "shares_of_the_lowest_empty_state_percent": {"W 5d": 69, "O 2p": 20, "Ga 4p": 3, "Ba 5d": 3, "the rest": 5}, "other_spins_edge_below_the_valence_band_top_eV": 2.43, "other_spins_edge_above_the_conduction_band_bottom_eV": 0.4, "top_and_bottom_have_opposite_spins": false}, "ground_state": {"method": "r²SCAN+U", "program": "our DFT code", "energy_above_hull_meV_per_atom": 86, "magnetic_order": "ferromagnetic"}, "notes_on_the_results": {"notes": ["The highest energy at which Ba 5p holds most of the states is −12.49 eV, and the next band begins 3.10 eV above that.", "The remaining notes are on the crystal's structure and ground state.", "The lowest calculated mixture of competing phases rests on the fitted energy of W, with which that metal's compounds are usually off by 0.1 eV for each of its atoms, and seldom by over 0.3. Alloys and other metal-rich compounds of W are left out in r²SCAN+U, and one of them might lower the mixture.", "The electrons with a U may settle in several states, and this is the lowest that a search found in this cell."]}, "run_times": {"this_property": ["Our DFT code, r²SCAN+U single point with density of states, 2 runs (20 atoms, 5×5×5 k-mesh, 11×11×11 k-mesh for the density of states, spin-polarised): 67 to 71 s each on 16 vCPUs (AMD EPYC).", "Of these, the runs added for the analysis of the shells (methods run: r²SCAN+U) used 18 vCPU-minutes.", "Of these, the runs added for the analysis of the band edges (methods run: r²SCAN+U) used 19 vCPU-minutes.", "A calculation may also rest on runs that weren't added for it."]}}